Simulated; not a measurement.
{"formula": "Ba2MgWO6", "space_group": "Fm-3m", "property": "point defect", "of": {"defect": "Pr on Ba's site"}, "method": {"name": "HSE06 supercell at one k-point, with the atoms held where r²SCAN left them after a search in PBEsol, and corrected for its size, with the 4f electrons of Pr held in the core, as many as Pr³⁺ has", "program": "VASP 6.6.1, with our DFT code for the band gap and the permittivities, and pydefect 0.10.1 for the correction", "known_error": "This sort of defect wasn't checked systematically, but donors' levels deeper than 0.1 eV were 0.3 eV from measured ones on average, and anion vacancies' 0.5 eV; any level at which the 4f shell of Pr gains or loses an electron is missing, and so is any charge that needs one."}, "notes": ["Charges from +1 to −1 were calculated, in a supercell of 60 atoms whose images lie 9.9 Å apart. There, at one mean-value k-point, away from Γ, VASP relaxed nine defect structures with PBEsol, and then, with r²SCAN, the best at each charge that the defect held. A relaxation stops, often at its first step in the second functional, once it is predicted to gain under 4 meV more in the first or 8 meV in the second, and that gain is counted. One that runs out of steps may have up to 50 meV left. The size correction (after Kumagai and Oba) uses a static permittivity of 21.", "Only the nearest neighbours are listed, so longer bonds may be left out.", "In such a compound of W, HSE06's gap may be too wide as well as too narrow, and the levels' depths err with it.", "The remaining notes are on the crystal's structure and ground state.", "In a wide-gap oxide of Ti, V, Nb, Ta, Mo or W, the gap in r²SCAN is typically 0 to 15% below the measured edge of absorption, by our tests."], "caution": "Some of these results are doubtful; see the notes after them.", "structure": {"cell": {"a": 8.113}, "sites": [["Ba", "8c", 0.25, 0.25, 0.25], ["Mg", "4a", 0, 0, 0], ["W", "4b", 0.5, 0.5, 0.5], ["O", "24e", 0.262, 0, 0]], "relaxed_in": "r²SCAN", "starting_structure": "a measured one from the Crystallography Open Database"}, "values": {"host_band_gap_eV": 4.32, "stable_charges": [1, 0], "further_charges_may_be_stable": true, "transition_levels": [{"charges": "+1/0", "above_valence_band_eV": 3.81, "below_conduction_band_eV": 0.51}]}, "ground_state": {"method": "r²SCAN", "program": "our DFT code", "energy_above_hull_meV_per_atom": 0, "magnetic_order": "none"}, "notes_on_the_results": {"notes": ["VASP then ran HSE06 on three of the defect's structures and on the perfect cell, with the atoms held. Those are the states that were stable in r²SCAN or might become so, and the hybrid hasn't tested any other charge. The valence-band top is the perfect cell's highest level, moved by r²SCAN's step from its k-point to the true top, and the gap of 4.3 eV is HSE06's by our DFT code. These values leave out spin–orbit coupling, which narrows the ground state's gap by 0.03 eV.", "As the Fermi level rises through the gap, the defect's charge goes from +1 to 0. (+1/0) lies 3.81 eV above the valence-band top and 0.51 eV below the conduction-band bottom. No negative state was found to be stable in the gap (but no starting structure put a second electron into the first one's distortion).", "Counting from the valence-band top, the study from r²SCAN's energies, in the same gap, has (+1/0) at 3.60 eV. That study's energy at a charge of 0 isn't plain r²SCAN's, whose self-interaction tends to spread a carrier. The trapped electron's energy is taken from its orbital, as calculated in the same structure without that carrier.", "At a charge of +1, it has 12 O at 2.72 to 2.82 Å, where Ba had 12 O at 2.87 Å. At a charge of 0, with one unpaired electron and 80% of the atoms' spin on one W, it has 12 O at 2.49 to 3.04 Å, where Ba had 12 O at 2.87 Å.", "With self-interaction taken out, the study in r²SCAN traps an electron 0.72 eV from the conduction-band bottom, at a charge of 0. Methods can differ by half an eV or more on such a carrier, even on one structure.", "The 4f electrons of Pr are held in the core, so any band edge, level or trapping that they would bring is left out. At a charge of −1 the extra electrons spread widely from each of the search's usual starting structures that settled in PBEsol, whose conduction band lies too low. So three distorted starting structures were relaxed again at a k-point where that band lies 0.07 eV higher. None gave a settled structure with those electrons localised in the gap. A DX centre isn't ruled out."]}, "run_times": {"this_property": ["Our DFT code, HSE06 single point (10 atoms, 4×4×4 k-mesh): 11 s on 16 vCPUs (AMD EPYC).", "Our DFT code, r²SCAN single point with band energies (10 atoms, 5×5×5 k-mesh, bands at 4 k-points): 7 s on 4 vCPUs (Intel Xeon Platinum 8488C).", "Our DFT code, r²SCAN DFPT Γ-point phonons, permittivity and Born charges with their ground state (10 atoms, 4×4×4 k-mesh, further k-points of its own for the field's response): 27 s on 4 vCPUs (AMD EPYC).", "pydefect, finite-size charge corrections, 13 runs: 2 to 4 s each on 4 vCPUs (AMD EPYC), summing to 35 s.", "Its runs, timed or not, include those on the perfect crystal, and the semilocal search for the defect's structures."]}}